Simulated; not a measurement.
{"formula": "Zr2TiIn2", "space_group": "C2/m", "property": "a calculation that gave no result", "of": {"calculation": "magnetocrystalline anisotropy", "settings": {"functional": "r2SCAN", "self-consistent": false}}, "method": {"name": "magnetocrystalline anisotropy, for the crystal as relaxed in r²SCAN", "program": "dft"}, "notes": ["The remaining notes are on the crystal's structure and ground state.", "r²SCAN can give a metal moments that are too large, or that the real one lacks, and can choose the wrong order."], "structure": {"cell": {"a": 10.162, "b": 3.815, "c": 7.304, "beta": 130.69}, "sites": [["Zr", "4i", 0.4094, 0, 0.615], ["Ti", "2a", 0, 0, 0], ["In", "4i", 0.215, 0, 0.8122]], "relaxed_in": "r²SCAN", "starting_structure": "a calculated one from the Alexandria database"}, "ground_state": {"method": "r²SCAN", "program": "dft", "energy_above_hull_meV_per_atom": 73, "magnetic_order": "antiferromagnetic"}, "notes_on_the_results": {"notes": ["The anisotropy is not settled, since the spins' response to spin–orbit coupling could not be solved."]}, "run_times": {"this_calculation": ["r²SCAN single point with force-theorem magnetic anisotropy, stopped by an error (10 atoms, 225 k-points, spin-polarised): 66 s on 16 vCPUs (AMD EPYC)."]}}